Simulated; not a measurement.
{"capacitor": "A film of wurtzite Al₀.₆₇Sc₀.₃₃N (0001), 8 cation planes thick, at the polar bulk's lattice, between Pt(111) electrodes, with Hf in place of all the outermost cations at the top face", "model": "It's a periodic stack at 0 K, which starts as one domain with abrupt, coherent interfaces, though the search may move their outermost anions. One slab of the electrode joins the film's top to the next image's bottom, which shorts the capacitor. The cell's area is 27.6 Å², each plane has 3 of the film's cations, and the electrodes are strained onto it. The alloy is one ordered arrangement, with the same composition in every layer, and its rarer cations in zigzag chains of neighbours across the film, so its gap can differ from a random alloy's. Unless a change is named, the film starts stoichiometric, in whole bilayers. Polarisation is counted from the flat, layered form's, so it points to the metal-polar face.", "method": "Plane-wave PAW DFT in VASP 6.6.1 at 520 eV, with 6 irreducible k-points, Gaussian smearing of 0.15 eV and no spin. For each face the learned potential PET-MAD proposed structures, from a basin-hopping search of the registry and the outermost atoms' places, at one orientation of the electrode. Where it found several low ones, they were ranked by three DFT steps each, in a film of 6 cation planes whose middle was held as in the bulk. The whole stack's atoms and its third cell vector were then relaxed in r²SCAN+rVV10, with PET-MAD proposing the steps. Every other method is a single point on that structure. A barrier is the distance from the Fermi level to the film's band edge, extrapolated to its outermost cations along the straight line of the electrostatic potential at its middle's atoms, whose slope is the field. In a polar (001) fluorite that line is fitted with a tail from each face, which falls to 31% a plane, so its field is the one that the middle would have without the faces' distortions. r²SCAN+rVV10's edges are those of a crystal that repeats the film's middle, on a Γ-centred mesh and without spin–orbit coupling. Each other method's edges are those, moved by its difference from r²SCAN+rVV10 in the bulk. r²SCAN+rVV10, PBEsol, LDA and RPBE, whose gaps are too small, are each self-consistent in the whole stack, as is TASK, whose gap is wider. The values with HSE06's edges keep r²SCAN+rVV10's potential and Fermi level in the stack. The polarisation is the Berry phase of the crystal that repeats the middle, and the displacement field adds the electrons' response to the film's field, by PBEsol's optical permittivity. A layer's offset is null where it lacks a fifth or more of the bulk's anions. A contact is a pair within 1.2 times the sum of its covalent radii, and isn't a bond where anions lie between two metals.", "known_errors": "These ideal interfaces miss our marks against measured ones, which are rough, oxidised and full of defects. Our 52 barriers with HSE06's edges are a mean of 0.6 eV (28%) off, counting three that we couldn't calculate as wholly wrong, and their changes between electrodes 0.47 eV (94%), with 71% of signs right. In GaN the Fermi level always came out too near the valence band, by up to 1.2 eV. In our own tests, HSE06 in the whole stack differed from its edges alone by a mean of 0.15 eV, and by up to 0.7 (25%). An electrode twice as thick moved two stacks' barriers by up to 0.07 eV (3%), and Quantum ESPRESSO matched VASP's PBEsol barriers to a mean of 0.01 eV (under 1%). The barriers' changes on switching also miss our mark. Eight are a mean of 0.7 eV (130%) from measured ones, which is worse than guessing no change. SrRuO₃'s screening length on BaTiO₃ is 2.1 and 3.4 times two measured ones. An electrode twice as thick moved two stacks' changes by 0.05 eV (14 and 10%). The four built-in voltages that we checked against measurements were a mean of 1.3 V (about 190%) off, and two had the wrong sign. These energies have no measured values to be checked against. Faces of nearly the same energy can have very different barriers, and the search can miss a lower one. Between HfO₂, Hf₀.₅Zr₀.₅O₂ and ZrO₂ on one electrode, beyond the usual shift between those films, 30% of the barriers differed by over 0.25 eV (14% of their mean), and the worst by 2.5 eV, which can reverse the change on switching. So such a difference may come from the face that was found, and not from the film or electrode.", "the_film's_bulk": {"lattice": "stress-free", "atoms_in_its_cell": 12, "that_cell's_r²SCAN+rVV10_edges_A": [5.636, 5.657, 4.96], "angles_deg": [90.0, 90.0, 119.9], "gaps_eV": {"r²SCAN+rVV10": 3.28, "PBEsol": 2.8, "LDA": 2.75, "RPBE": 2.94, "TASK": 3.93, "HSE06": 4.2}, "the_polar_phase's_r²SCAN+rVV10_polarisation_across_the_film_uC_per_cm2": 106.3, "its_PBEsol_optical_permittivity": 5.7}, "the_electrodes": {"crystal": "fcc Pt", "face": "Pt(111)", "r²SCAN+rVV10_bulk_a_b_c_A": [3.935, 3.935, 3.935], "principal_strains_to_fit_the_film_percent": [1.8, 1.3], "atomic_planes": 5, "atoms_in_its_first_plane": {"Pt": 4}}, "on_switching": {"about": "Each polarity has its own lowest interfaces, so these include any change in their bonding or registry, which a real electrode may not follow. The effective screening length is ε₀ times the barrier's change over the displacement field's, and is negative where that bonding outweighs the imperfect screening.", "the_bottom_electrode": {"electron_barrier_with_the_polarisation_pointing_away_less_towards_it_eV": {"the_methods_agree_in_sign": "yes", "PBEsol_on_a_finer_k-mesh": -0.29, "r²SCAN+rVV10_with_spin": -0.33}}, "the_top_electrode": {"electron_barrier_with_the_polarisation_pointing_away_less_towards_it_eV": {"r²SCAN+rVV10": 1.52, "PBEsol": 1.38, "LDA": 1.37, "RPBE": 1.42, "TASK": 1.73, "the_methods_agree_in_sign": "yes", "PBEsol_on_a_finer_k-mesh": 1.35, "r²SCAN+rVV10_with_spin": 1.51}, "r²SCAN+rVV10_effective_screening_length_A": 0.068}, "built-in_voltage_as_the_top's_electron_barrier_less_the_bottom's_interpolated_to_no_displacement_field_V": {"r²SCAN+rVV10": 0.0, "the_methods_agree_in_sign": "too close to tell"}, "mean_of_the_two_electron_barriers_upwards_less_downwards_eV": {"r²SCAN+rVV10": -0.94, "PBEsol": -0.85, "LDA": -0.83, "RPBE": -0.87, "TASK": -1.06, "the_methods_agree_in_sign": "yes"}, "energy_polarised_upwards_less_downwards_J_per_m2": {"r²SCAN+rVV10": -0.83, "PBEsol": -0.88, "LDA": -1.07, "RPBE": -0.16, "the_methods_agree_in_sign": "yes", "PBEsol_on_a_finer_k-mesh": -0.84, "r²SCAN+rVV10_with_spin": -0.77}, "r²SCAN+rVV10_voltage_on_the_top_electrode_that_would_make_both_equally_stable_to_first_order_V": 0.42}, "what_the_change_does": {"about": "These are against the same capacitor with no change. The changed face was searched afresh, so they include any change in its reconstruction or registry, which can outweigh a small change's own effect.", "without_the_change": "It stays polar, with 102% of the bulk's polarisation across its middle.", "polarised_upwards": {"outcome": "It stays polar, with 95% of the bulk's polarisation across its middle.", "shift_of_the_top's_electron_barrier_eV": {"r²SCAN+rVV10": -1.22, "PBEsol": -1.13, "LDA": -1.12, "RPBE": -1.15, "TASK": -1.35, "the_methods_agree_in_sign": "yes"}}, "polarised_downwards": {"outcome": "It stays polar, with 96% of the bulk's polarisation across its middle.", "shift_of_the_top's_electron_barrier_eV": {"r²SCAN+rVV10": 0.66, "PBEsol": 0.58, "LDA": 0.56, "RPBE": 0.59, "TASK": 0.75, "the_methods_agree_in_sign": "yes"}}}, "polarised_upwards": {"outcome": "It stays polar, with 95% of the bulk's polarisation across its middle.", "between_the_outermost_cation_planes_A": 17.7, "barriers_at_the_bottom_and_top_eV": {"HSE06's edges on r²SCAN+rVV10's line-up": {"for_electrons": [1.93, 1.34], "for_holes": [2.02, 2.61]}, "r²SCAN+rVV10": {"for_electrons": [1.59, 1.0], "for_holes": [1.45, 2.03]}, "PBEsol": {"for_electrons": [1.29, 0.75], "for_holes": [1.26, 1.8]}, "LDA": {"for_electrons": [1.26, 0.7], "for_holes": [1.24, 1.79]}, "RPBE": {"for_electrons": [1.39, 0.83], "for_holes": [1.3, 1.86]}, "TASK": {"for_electrons": [2.06, 1.38], "for_holes": [1.62, 2.3]}, "PBEsol_on_a_finer_k-mesh": {"for_electrons": [1.29, 0.76], "for_holes": [1.26, 1.79]}}, "r²SCAN+rVV10_in_the_middle": {"upward_polarisation_of_its_structure_at_no_field_uC_per_cm2": 100.5, "upward_displacement_field_uC_per_cm2": 98.8, "strain_across_the_film_percent": -0.6}, "r²SCAN+rVV10_cation_planes_from_the_bottom": {"height_A": [0.0, 2.5, 4.97, 7.43, 9.9, 12.35, 14.8, 17.7], "cations'_offset_above_their_layer's_anions_A": [0.41, 0.48, 0.48, 0.48, 0.48, 0.46, 0.47, 0.91], "that_offset_in_the_bulk_A": [0.5, 0.5, 0.5, 0.5, 0.5, 0.5, 0.5, 0.5], "states_at_the_Fermi_level_per_eV_and_cation": [0.021, 0.0042, 0.0004, 9.8e-05, 7e-05, 0.00039, 0.0029, 0.092], "cations'_mean_Bader_charge_e": [2.23, 2.23, 2.23, 2.23, 2.23, 2.23, 2.24, 2.09]}, "r²SCAN+rVV10_interfaces": {"bottom": {"outermost_cations_to_the_electrode's_first_plane_A": 2.56, "that_plane's_buckling_A": 0.41, "outermost_non-metals'_heights_beyond_those_cations_A": {"N": [0.27, 0.48, 0.48]}, "contacts_from_the_film_to_the_electrode": [{"pair": "N–Pt", "per_nm2": 10.9, "shortest_and_mean_A": [2.1, 2.13]}, {"pair": "Sc–Pt", "per_nm2": 14.5, "shortest_and_mean_A": [2.65, 3.3]}, {"pair": "Al–Pt", "per_nm2": 21.7, "shortest_and_mean_A": [3.0, 3.04]}], "Bader_charge_of_the_electrode's_nearer_half_e_per_nm2": 0.51, "outermost_non-metals'_mean_Bader_charges_e": {"N": -1.84}, "search": "PET-MAD relaxed 192 structures, and DFT tried 4. In J/m² over the chosen one they had 0.00, 0.01, 0.24, 0.23 in r²SCAN+rVV10, roughly, and 0.00, 0.07, 0.19, 0.21 on PET-MAD."}, "top": {"outermost_cations_to_the_electrode's_first_plane_A": 2.27, "that_plane's_buckling_A": 0.08, "outermost_non-metals'_heights_beyond_those_cations_A": {"N": [-0.97, -0.89, -0.86]}, "contacts_from_the_film_to_the_electrode": [{"pair": "Hf–Pt", "per_nm2": 43.4, "shortest_and_mean_A": [2.54, 3.01]}], "Bader_charge_of_the_electrode's_nearer_half_e_per_nm2": -7.98, "outermost_non-metals'_mean_Bader_charges_e": {"N": -1.82}, "search": "PET-MAD relaxed 192 structures, and DFT tried 4. In J/m² over the chosen one they had 0.03, 0.03, 0.00, 0.14 in r²SCAN+rVV10, roughly, and -0.07, -0.01, 0.00, 0.20 on PET-MAD."}}, "r²SCAN+rVV10_structure": {"formula": "N24Sc7Al14Hf3Pt20", "cell_A": [[5.636, 0.0, 0.0], [-2.818, 4.905, 0.0], [-1.407, 0.797, 31.631]], "atoms_x_y_z_A": "Pt 2.86 3.30 -4.85; Pt 4.16 0.87 -4.85; Pt 1.42 0.95 -4.83; Pt -0.01 3.35 -4.78; Pt -0.01 0.06 -2.82; Pt -1.33 2.38 -2.50; Pt 1.49 2.65 -2.50; Pt 2.64 0.04 -2.41; N -1.04 1.91 -0.48; N 1.78 3.12 -0.48; N 2.13 0.06 -0.27; Sc -0.02 0.06 -0.17; Al 2.85 1.73 0.08; Al 0.04 3.30 0.09; N 0.11 3.18 1.97; N 2.93 1.85 1.97; N 5.52 0.06 2.10; Sc 1.96 0.06 2.43; Al -0.92 1.73 2.53; Al 1.90 3.30 2.53; N -0.99 1.84 4.42; N 1.83 3.19 4.42; N 2.05 0.06 4.62; Sc -0.03 0.06 4.91; Al 0.04 3.29 4.99; Al 2.86 1.74 4.99; N 0.12 3.19 6.88; N 2.94 1.84 6.88; N 5.53 0.06 7.10; Sc 1.98 0.06 7.37; Al -0.92 1.75 7.46; Al 1.90 3.28 7.46; N -1.00 1.85 9.34; N 1.82 3.18 9.34; N 2.06 0.06 9.58; Sc 5.59 0.06 9.83; Al 0.05 3.28 9.93; Al 2.87 1.76 9.94; N 0.14 3.16 11.81; N 2.95 1.87 11.82; N 5.51 0.07 12.04; Sc 1.99 0.06 12.22; Al -0.92 1.75 12.42; Al 1.90 3.28 12.42; N -0.99 1.86 14.32; N 1.82 3.18 14.33; N 2.09 0.06 14.34; Sc 0.03 0.07 14.69; Al 2.85 1.70 14.84; Al 0.04 3.33 14.87; N 2.85 1.71 16.73; N 0.04 3.33 16.81; N 0.03 0.07 16.84; Hf 1.93 0.09 17.68; Hf -0.94 1.71 17.71; Hf 1.94 3.31 17.71; Pt 2.80 1.69 19.94; Pt -1.49 4.02 19.96; Pt 1.32 4.27 19.99; Pt 0.12 1.70 20.02; Pt 2.78 3.33 22.31; Pt 1.43 0.85 22.31; Pt 4.25 0.93 22.31; Pt 0.01 3.34 22.32; Pt 1.40 2.50 24.56; Pt 2.82 0.05 24.57; Pt 0.00 0.06 24.57; Pt -1.42 2.53 24.58"}}, "polarised_downwards": {"outcome": "It stays polar, with 96% of the bulk's polarisation across its middle.", "between_the_outermost_cation_planes_A": 18.07, "barriers_at_the_bottom_and_top_eV": {"HSE06's edges on r²SCAN+rVV10's line-up": {"for_electrons": [2.27, 2.87], "for_holes": [1.64, 1.04]}, "r²SCAN+rVV10": {"for_electrons": [1.94, 2.53], "for_holes": [1.06, 0.47]}, "PBEsol": {"for_electrons": [1.6, 2.13], "for_holes": [0.91, 0.38]}, "LDA": {"for_electrons": [1.55, 2.08], "for_holes": [0.91, 0.38]}, "RPBE": {"for_electrons": [1.71, 2.25], "for_holes": [0.95, 0.4]}, "TASK": {"for_electrons": [2.44, 3.11], "for_holes": [1.2, 0.53]}, "PBEsol_on_a_finer_k-mesh": {"for_electrons": [1.58, 2.11], "for_holes": [0.93, 0.4]}, "r²SCAN+rVV10_with_spin": {"for_electrons": [1.92, 2.51], "for_holes": [1.08, 0.49]}}, "r²SCAN+rVV10_in_the_middle": {"upward_polarisation_of_its_structure_at_no_field_uC_per_cm2": -101.7, "upward_displacement_field_uC_per_cm2": -100.0, "strain_across_the_film_percent": -0.2}, "r²SCAN+rVV10_cation_planes_from_the_bottom": {"height_A": [0.0, 2.52, 4.99, 7.46, 9.93, 12.42, 14.86, 18.07], "cations'_offset_above_their_layer's_anions_A": [-0.53, -0.48, -0.48, -0.48, -0.48, -0.48, -0.46, -0.02], "that_offset_in_the_bulk_A": [-0.5, -0.5, -0.5, -0.5, -0.5, -0.5, -0.5, -0.5], "states_at_the_Fermi_level_per_eV_and_cation": [0.021, 0.013, 0.00098, 0.00046, 7.5e-05, 0.0002, 0.00087, 0.041], "cations'_mean_Bader_charge_e": [2.19, 2.23, 2.23, 2.23, 2.23, 2.23, 2.23, 2.22]}, "r²SCAN+rVV10_interfaces": {"bottom": {"outermost_cations_to_the_electrode's_first_plane_A": 2.39, "that_plane's_buckling_A": 0.17, "outermost_non-metals'_heights_beyond_those_cations_A": {"N": [-0.6, -0.6, -0.39]}, "contacts_from_the_film_to_the_electrode": [{"pair": "Al–Pt", "per_nm2": 14.5, "shortest_and_mean_A": [2.52, 2.77]}, {"pair": "Sc–Pt", "per_nm2": 14.5, "shortest_and_mean_A": [2.67, 3.15]}], "Bader_charge_of_the_electrode's_nearer_half_e_per_nm2": -5.07, "outermost_non-metals'_mean_Bader_charges_e": {"N": -2.17}, "search": "PET-MAD relaxed 192 structures, and DFT tried 4. In J/m² over the chosen one they had 0.00, 0.02, 0.01, 0.26 in r²SCAN+rVV10, roughly, and 0.00, 0.01, 0.03, 0.30 on PET-MAD."}, "top": {"outermost_cations_to_the_electrode's_first_plane_A": 3.26, "that_plane's_buckling_A": 0.03, "outermost_non-metals'_heights_beyond_those_cations_A": {"N": [-0.25, 0.14, 0.17]}, "contacts_from_the_film_to_the_electrode": [{"pair": "Hf–Pt", "per_nm2": 10.9, "shortest_and_mean_A": [2.79, 2.83]}], "the_film_is_reconstructed_here": "Its outermost cations lie up to 1.6 Å from the bulk's sites.", "Bader_charge_of_the_electrode's_nearer_half_e_per_nm2": -2.81, "outermost_non-metals'_mean_Bader_charges_e": {"N": -1.65}, "search": "PET-MAD relaxed 192 structures, and DFT tried 4. In J/m² over the chosen one they had 0.00, 0.01, 0.00, 0.51 in r²SCAN+rVV10, roughly, and 0.00, 0.04, 0.06, 0.25 on PET-MAD."}}, "r²SCAN+rVV10_structure": {"formula": "N24Hf3Al14Sc7Pt20", "cell_A": [[5.636, 0.0, 0.0], [-2.818, 4.905, 0.0], [2.807, 0.139, 32.719]], "atoms_x_y_z_A": "Pt -0.17 1.60 -6.92; Pt -1.56 4.07 -6.91; Pt 1.25 4.05 -6.89; Pt 2.67 1.60 -6.87; Pt 1.23 0.81 -4.70; Pt -0.16 3.25 -4.70; Pt 4.09 0.79 -4.67; Pt 2.67 3.27 -4.67; Pt -0.18 4.89 -2.46; Pt 1.23 2.43 -2.40; Pt 4.05 2.44 -2.39; Pt 2.66 4.89 -2.29; Al 3.70 3.21 -0.01; Al 0.88 1.67 -0.01; Sc 0.80 4.89 0.02; N -2.73 4.89 0.39; N 2.65 1.77 0.60; N -0.16 3.11 0.60; Al 2.73 1.66 2.48; Al -0.09 3.22 2.48; Sc 2.80 4.89 2.60; N 0.72 4.89 2.89; N 3.77 3.11 3.06; N 0.95 1.77 3.07; Al 3.69 3.21 4.95; Al 0.88 1.67 4.95; Sc 0.79 4.89 5.07; N -2.75 4.89 5.33; N 2.65 1.77 5.54; N -0.17 3.10 5.54; Al 2.73 1.67 7.43; Al -0.09 3.21 7.43; Sc 2.81 4.89 7.52; N 0.72 4.89 7.80; N 3.77 3.11 8.01; N 0.95 1.76 8.01; Al 3.69 3.22 9.90; Al 0.87 1.66 9.90; Sc 0.81 4.89 10.00; N -2.75 4.89 10.31; N 2.66 1.76 10.47; N -0.16 3.11 10.47; Al 2.73 1.66 12.34; Al -0.09 3.21 12.34; Sc 2.81 4.89 12.58; N 0.67 4.89 12.78; N 3.80 3.05 12.97; N 0.98 1.83 12.97; Al 3.64 3.22 14.83; Al 0.82 1.65 14.83; N -2.81 4.89 14.90; Sc 0.81 4.89 14.94; N -0.23 3.09 15.53; N 2.59 1.79 15.54; Hf -0.20 3.22 17.58; Hf 2.62 1.66 17.60; N 0.90 4.89 17.81; N 3.55 3.33 18.21; N 0.73 1.56 18.24; Hf 2.56 4.90 19.03; Pt 4.04 0.90 21.31; Pt 1.25 0.90 21.32; Pt 2.64 3.32 21.33; Pt -0.18 3.35 21.34; Pt 5.46 0.09 23.60; Pt 2.64 0.09 23.61; Pt 4.06 2.54 23.61; Pt 1.22 2.55 23.62"}}, "run_times": ["r²SCAN+rVV10 relaxation of the film's bulk crystal in VASP (12 atoms): 1,844 s on 32 vCPUs (AMD EPYC).", "r²SCAN+rVV10, PBEsol, LDA, RPBE, TASK band edges of the film's bulk crystal in VASP (12 atoms): 82 s on 32 vCPUs (Intel Xeon).", "HSE06 band edges of the film's bulk crystal in VASP (12 atoms): 927 s on 32 vCPUs (AMD EPYC).", "r²SCAN+rVV10 Berry phases and PBEsol optical permittivity of the film's bulk crystal in VASP (12 atoms): 672 s on 32 vCPUs (AMD EPYC).", "r²SCAN+rVV10 relaxation of an electrode's bulk crystal in VASP (4 atoms): 309 s on 16 vCPUs (AMD EPYC).", "search for an interface's structure with the learned potential PET-MAD, 4 runs (44 atoms): 231 to 356 s each on 32 vCPUs (AMD EPYC, Intel Xeon).", "first relaxation of a capacitor with the learned potential PET-MAD, 18 runs (56 to 68 atoms): 10 to 27 s each on 8 vCPUs (AMD EPYC, Intel Xeon).", "r²SCAN+rVV10 relaxation of a capacitor in VASP, with steps from PET-MAD, 18 runs (56 to 68 atoms): 666 to 2,210 s each on 32 vCPUs (AMD EPYC, Intel Xeon).", "r²SCAN+rVV10 single point of a capacitor in VASP, with Bader charges by critic2, 3 runs (68 atoms): 460 to 515 s each on 32 vCPUs (AMD EPYC, Intel Xeon).", "PBEsol, LDA, RPBE single points of a capacitor in VASP, 3 runs (68 atoms): 465 to 960 s each on 32 vCPUs (AMD EPYC, Intel Xeon).", "PBEsol single point of a capacitor in VASP, 3 runs (68 atoms): 397 to 540 s each on 32 vCPUs (AMD EPYC).", "r²SCAN+rVV10 single point of a capacitor with spin in VASP, 3 runs (68 atoms): 1,112 to 1,330 s each on 32 vCPUs (AMD EPYC, Intel Xeon).", "TASK single point of a capacitor in VASP, 3 runs (68 atoms): 407 to 484 s each on 32 vCPUs (AMD EPYC, Intel Xeon).", "r²SCAN+rVV10 band edges and Berry phase of a crystal that repeats the film's middle in VASP, 3 runs (12 atoms): 84 to 129 s each on 32 vCPUs (AMD EPYC, Intel Xeon)."]}